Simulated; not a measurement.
{"formula": "RbLi4NbO5", "space_group": "P-1", "property": "electric field gradients and quadrupole couplings", "method": {"name": "r²SCAN", "program": "dft", "known_error": "In our tests on 74 crystals, 83 quadrupole couplings of various elements lay typically 10% from the measured ones, and within 25% four times in five, though small ones can be far off."}, "notes": ["The gradients are for atoms at rest. Vzz is the tensor's principal value of largest size. A coupling is the size of eQVzz/h, for the isotope's tabulated quadrupole moment Q (Stone, IAEA, INDC(NDS)-0833, 2021). A site's number counts its element's sites in the structure's order.", "The remaining notes are on the crystal's structure and ground state.", "In a wide-gap oxide of Ti, V, Nb, Ta, Mo or W, the gap in r²SCAN is typically 0 to 15% below the measured edge of absorption, by our tests."], "caution": "Some of these results are doubtful; see the notes after them.", "values": {"sites": {"Rb": {"Vzz_1e21_V_per_m2": -5.64, "asymmetry": 0.65, "isotope": "87Rb", "quadrupole_coupling_size_MHz": 18.2, "highest_NQR_line_MHz": 9.72}, "Li1": {"Vzz_1e21_V_per_m2": -0.128, "asymmetry": 0.07, "isotope": "7Li", "quadrupole_coupling_size_MHz": 0.123, "highest_NQR_line_MHz": 0.062}, "Li2": {"Vzz_1e21_V_per_m2": -0.158, "asymmetry": 0.24, "isotope": "7Li", "quadrupole_coupling_size_MHz": 0.153, "highest_NQR_line_MHz": 0.077}, "Li3": {"Vzz_1e21_V_per_m2": 0.141, "asymmetry": 0.47, "isotope": "7Li", "quadrupole_coupling_size_MHz": 0.137, "highest_NQR_line_MHz": 0.071}, "Li4": {"Vzz_1e21_V_per_m2": -0.104, "asymmetry": 0.75, "isotope": "7Li", "quadrupole_coupling_size_MHz": 0.101, "highest_NQR_line_MHz": 0.055}, "Nb": {"Vzz_1e21_V_per_m2": 14.0, "asymmetry": 0.3, "Vzz_axis": "towards a neighbouring O", "isotope": "93Nb", "quadrupole_coupling_size_MHz": 108, "highest_NQR_line_MHz": 17.9}, "O1": {"Vzz_1e21_V_per_m2": -2.34, "asymmetry": 0.43, "isotope": "17O", "quadrupole_coupling_size_MHz": 1.45, "highest_NQR_line_MHz": 0.42}, "O2": {"Vzz_1e21_V_per_m2": -1.18, "asymmetry": 0.66, "isotope": "17O", "quadrupole_coupling_size_MHz": 0.729, "highest_NQR_line_MHz": 0.204}, "O3": {"Vzz_1e21_V_per_m2": 1.22, "asymmetry": 0.65, "isotope": "17O", "quadrupole_coupling_size_MHz": 0.753, "highest_NQR_line_MHz": 0.211}, "O4": {"Vzz_1e21_V_per_m2": -0.97, "asymmetry": 0.62, "isotope": "17O", "quadrupole_coupling_size_MHz": 0.597, "highest_NQR_line_MHz": 0.168}, "O5": {"Vzz_1e21_V_per_m2": 1.59, "asymmetry": 0.81, "isotope": "17O", "quadrupole_coupling_size_MHz": 0.982, "highest_NQR_line_MHz": 0.268}}}, "structure": {"cell": {"a": 5.822, "b": 5.905, "c": 8.354, "alpha": 80.35, "beta": 79.28, "gamma": 60.44}, "sites": [["Rb", "2i", 0.1473, 0.25, 0.4033], ["Li", "2i", 0.2053, 0.3879, 0.92], ["Li", "2i", 0.3042, 0.6041, 0.0964], ["Li", "2i", 0.3434, 0.9929, 0.1187], ["Li", "2i", 0.4542, 0.6579, 0.38], ["Nb", "2i", 0.2017, 0.9445, 0.8009], ["O", "2i", 0.0174, 0.7638, 0.9615], ["O", "2i", 0.1432, 0.8227, 0.2727], ["O", "2i", 0.3332, 0.1916, 0.732], ["O", "2i", 0.3564, 0.7247, 0.6316], ["O", "2i", 0.5002, 0.2417, 0.0537]], "relaxed_in": "r²SCAN", "starting_structure": "a guess, made by putting other elements into another crystal's structure, and relaxing or resizing it with learned potentials"}, "ground_state": {"method": "r²SCAN", "program": "dft", "energy_above_hull_meV_per_atom": 0, "magnetic_order": "none"}, "notes_on_the_results": {"notes": ["By Löwdin's projections, Nb's d orbitals hold 3.17 electrons, and dxy + dx²−y² − (dxz + dyz)/2 − dz² is −0.01, with z along the axis of Vzz. These counts move charge from anions to cations, so they compare only between sites with like neighbours, and to about 0.03 electron. A positive imbalance makes Vzz more positive, but uneven p orbitals, which aren't counted, often outweigh it.", "Where the asymmetry is near 1, Vzz's sign and axis say little."]}, "run_times": {"this_property": ["r²SCAN single point with electric field gradients (22 atoms, 168 k-points): 13 s on 16 vCPUs (Intel Xeon).", "r²SCAN single point (22 atoms, 168 k-points): 24 s on 16 vCPUs (Intel Xeon).", "Together these used 9.9 vCPU-minutes."]}}